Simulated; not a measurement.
{"formula": "CrB", "space_group": "I4_1/amd", "property": "phonon spectrum", "method": {"name": "harmonic phonons by finite displacements in r²SCAN", "program": "The DFT code for the forces and phonopy 4.13 for the interpolation, with our own scripts for the force constants and sums", "known_error": "Our tests against measurement had no spectrum whose electrons changed their state."}, "notes": ["Those differ slightly, which adds to the error of any difference between the runs, and can by itself fail a check.", "Wavevectors q are in the reciprocal axes of the conventional cell."], "caution": "Some of these results are doubtful; see the notes after them.", "values": {"has_imaginary_modes": null, "highest_frequency_cm-1": null, "mean_frequency_cm-1": null, "zero_point_energy_meV_per_atom": null, "vibrational_entropy_J_per_K_mol_atoms": null, "isochoric_heat_capacity_J_per_K_mol_atoms": null}, "structure": {"origin_choice": 2, "cell": {"a": 2.907, "c": 15.594}, "sites": [["Cr", "8e", 0, 0.25, 0.0724], ["B", "8e", 0, 0.25, 0.2174]], "relaxed_in": "r²SCAN", "starting_structure": "a calculated one from the Materials Project"}, "ground_state": {"method": "r²SCAN", "program": "dft", "energy_above_hull_meV_per_atom": 0, "magnetic_order": "antiferromagnetic", "kind_of_order_is_decided_in_this_method": false}, "notes_on_the_results": {"notes": ["The spectrum isn't settled, since shifts of the atoms by about 0.003 Å changed the energy or the moments by more than harmonic forces allow.", "So the following numbers, which the forces give all the same, don't count as values. They may be far off, and show neither that the crystal is stable nor that it would distort. They were found by frozen waves at 10 distinct wavevectors, interpolated by phonopy from a superlattice that is at least 8 Å across. Its magnetic state has less symmetry than its space group, as has any distortion that comes with it, which can split modes, and where it makes two kinds of one named point, the softer is listed. The lowest mode is 93 cm⁻¹ at Γ.", "At Γ the optical modes are at 93, 199, 203, 256, 258, 305, 309, 331, 380, 513, 547, 550, 552, 601, 601, 633, 634, 699, 703, 825 and 828 cm⁻¹. The whole spectrum's top is 868 cm⁻¹.", "On the zone's boundary, where a wave doubles the cell, the lowest mode at each point is 118 cm⁻¹ at q = (0, 0, 1), 231 cm⁻¹ at q = (1/2, 0, 1/2) and 246 cm⁻¹ at q = (1/2, 1/2, 0). The softest has 84% of its kinetic energy on Cr and 16% on B, and moves the atoms mostly perpendicular to c.", "The sums over the zone give a mean frequency of 468 cm⁻¹, a zero-point energy of 87.0 meV per atom, and at 298 K an entropy of 12.3 and a heat capacity of 16.5 J/(K·mol of atoms). The lowest gap in the spectrum runs from 380 to 463 cm⁻¹.", "The remaining notes are on the crystal's structure and ground state.", "The magnetic order is undecided, since the lowest states are too close to rank with confidence. DFT often gives a metal weak moments that the real one lacks, so this one's may not be real."]}, "run_times": {"this_property": ["r²SCAN single point, 73 runs (spin-polarised): from 17 s (16 atoms, 768 k-points) to 12 min (32 atoms, 384 k-points) on 16 vCPUs (AMD EPYC), summing to 6.6 h.", "r²SCAN single point, with its SCF unconverged, 12 runs (32 atoms, 384 k-points, spin-polarised): 12 to 32 min each on 16 vCPUs (AMD EPYC), summing to 4.1 h.", "r²SCAN single point, 6 runs (32 atoms, 384 k-points, spin-polarised): 1.9 to 3.1 h each on 32 vCPUs (AMD EPYC), summing to 14 h.", "phonopy, phonon spectrum and thermal properties from given force constants (8 atoms): 2 s on 4 vCPUs (AMD EPYC).", "Together these used 635 vCPU-hours."]}}